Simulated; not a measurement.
{"formula": "Ba2BS6", "space_group": "P2_1/c", "property": "surface energy and band edges", "of": {"face": "(0 1 1)", "terminations": ["Ba, with Ba at 0.21 Å and 2 S at 0.51 Å beneath it as cut", "S, with BaS at 0.85 Å beneath it as cut"]}, "method": {"name": "r²SCAN+rVV10 on a slab", "program": "dft"}, "notes": ["The cut isn't flat, but goes round some atoms.", "The cut breaks 14.2 Ba–S (3.10 to 3.66 Å) bonds per nm², besides 2.2 Ba–S (3.78 to 4.00 Å) contacts, for the two new faces together.", "The slab's two sides differ, so its energy and stress are their means, and any pair of numbers is in the order of the terminations.", "The slab is bare and stoichiometric. A learned potential (PET-OMat) chose its cut.", "The remaining notes are on the crystal's structure and ground state.", "The gap in r²SCAN+rVV10 is typically 20 to 30% too narrow, by our tests."], "caution": "Some of these results are doubtful; see the notes after them.", "structure": {"cell": {"a": 9.151, "b": 13.025, "c": 16.758, "beta": 115.18}, "sites": [["Ba", "4e", 0.0018, 0.2134, 0.2229], ["Ba", "4e", 0.1779, 0.0285, 0.6255], ["Ba", "4e", 0.3285, 0.5272, 0.6587], ["Ba", "4e", 0.4644, 0.2504, 0.5105], ["B", "4e", 0.2151, 0.0163, 0.4182], ["B", "4e", 0.4016, 0.2489, 0.7422], ["S", "4e", 0.0405, 0.5576, 0.7135], ["S", "4e", 0.0971, 0.0991, 0.9157], ["S", "4e", 0.1064, 0.1303, 0.4251], ["S", "4e", 0.1913, 0.6102, 0.9521], ["S", "4e", 0.2159, 0.64, 0.4791], ["S", "4e", 0.2564, 0.2172, 0.1326], ["S", "4e", 0.2929, 0.0023, 0.9592], ["S", "4e", 0.344, 0.62, 0.2975], ["S", "4e", 0.3499, 0.1621, 0.8101], ["S", "4e", 0.359, 0.0553, 0.3741], ["S", "4e", 0.3875, 0.7085, 0.2057], ["S", "4e", 0.4793, 0.5718, 0.8591]], "relaxed_in": "r²SCAN+rVV10", "starting_structure": "a measured one from the Crystallography Open Database", "slab": {"atoms": 216, "thickness_A": 29.6, "surface_cell": {"a": 9.15, "b": 20.09, "gamma": 95.8}}}, "values": {"mean_surface_energy_J_per_m2": null, "ionisation_energy_eV": null, "electron_affinity_eV": null}, "ground_state": {"method": "r²SCAN+rVV10", "program": "dft", "energy_above_hull_meV_per_atom": 6, "magnetic_order": "none"}, "notes_on_the_results": {"notes": ["As cut, the slab has an electric field inside, from a polar cut or from charge that passes between its sides, and it wasn't relaxed. Another termination of this face needn't have one. Such a field tilts a slab's levels, and makes its energy depend on its thickness. So its figures are unreliable, and none is given as a value."], "on_the_method": {"known_error": "None applies, since it gives no value."}}, "run_times": {"this_property": ["The learned potential PET-OMat, first guess at the structure, which DFT may not use (72 atoms): 16 s on 4 vCPUs (AMD EPYC).", "The learned potential PET-OMat, screening and relaxations of candidate slabs, 6 runs: from 10 s (at most 128 atoms) to 16 min (at most 200 atoms, 10 faces) on 16 vCPUs (AMD EPYC), summing to 34 min.", "r²SCAN+rVV10 relaxation in a fixed cell, 5 runs (cell with vacuum): from 61 s (72 atoms, 4 k-points, 8 steps) to 7.3 min (144 atoms, 2 k-points, 30 steps) on 16 vCPUs (AMD EPYC), summing to 16 min.", "r²SCAN+rVV10 single point, 12 runs: from 15 s (72 atoms, 9 k-points) to 3.8 min (216 atoms, 3 k-points, cell with vacuum) on 16 vCPUs (AMD EPYC), summing to 18 min.", "r²SCAN+rVV10 single point, 2 runs (216 atoms, 18 k-points, cell with vacuum): 8.9 to 10 min each on 32 vCPUs (AMD EPYC).", "r²SCAN+rVV10 single point with band energies, 4 runs: from 16 s (72 atoms, 4 k-points, bands at 1 k-point) to 7.2 min (216 atoms, 3 k-points, bands at 10 k-points, cell with vacuum) on 16 vCPUs (AMD EPYC), summing to 12 min.", "HSE06 single point with band energies (72 atoms, 4 k-points, bands at 2 k-points): 76 s on 32 vCPUs (AMD EPYC).", "HSE06 single point (72 atoms, 2 k-points, cell with vacuum): 74 s on 16 vCPUs (AMD EPYC).", "Together these used 33 vCPU-hours.", "These runs were for 5 cuts of its faces together."]}}